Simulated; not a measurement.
{"material": "amorphous SiO₂/largely crystalline HfO₂ with an oxide layer of 75% Po and 25% Ra", "family": "dipole layers between amorphous silica and largely crystalline hafnia", "design": {"dopant": "Ra", "codopant": "Po", "share": 75}, "added_cations_1e14_per_cm2": {"Po": 5.44, "Ra": 1.81}, "method": "Learned potentials made this structure. NEP89 quenched the two films, and PET-MAD relaxed them, and then, with every mass set to 25 u, melted the middle of the stack at 5000 K, held it at 3200 K for 4.5 ps, cooled it to 1400 K in 9 ps and then to 100 K, and relaxed it. r²SCAN at 500 eV (PAW, Γ point, dipole correction) then relaxed it for up to 12 steps, towards 0.12 eV/Å. Atoms tagged 0 stayed where the potentials put them, and those tagged 2 moved as one body. The undoped stacks' and crystalline oxides' values were calculated beforehand in the DFT code, with the same PAW files. A threshold shift is the vacuum step of a blank, which is the same stack with a layer of HfO₂, less this stack's.", "check_against_measurements": "This method missed its check: for six elements, differences between mean shifts were 0.32 V off, where 0.25 was allowed and predicting no change gives 0.44. That supports a large change's direction, and not its size. The other quantities are unchecked. No measured shift was compared for Po. No measured shift was compared for Ra.", "limits": "There is no silicon channel, gate metal or fixed charge, and the layer was put at the interface by hand. The potentials have no explicit long-range electrostatics. PET-MAD's energies favour large dipoles more than r²SCAN's do, so it probably exaggerates differences between layers. The slab's free faces can set its gap. The melt's height is fixed by an assumed volume for each oxide, which the added thickness mostly repeats.", "note": "This is one small glass. Its step scatters from glass to glass by 0.6 to 1.2 V, depending on the layer, so only the mean of many is a prediction. A state's shares are as the DFT code divides it among the atoms, and another division would give other shares.", "zero_of_the_shifts": "The blank only adds HfO₂ to HfO₂, which should shift nothing, yet its vacuum step lies 0.26 ± 0.05 V from that of the stack with no layer, for an unknown cause. So the zero of these shifts is unsure by about that much, and those from the blank were mostly more negative than the measured ones.", "threshold_shift_of_all_cells_V": {"mean": -1.266, "standard_error": 0.074, "cells": 126, "mean_from_the_stack_with_no_layer": -0.997}, "r2SCAN": {"vacuum_step_hafnia_less_silica_eV": 0.439, "slab_gap_eV": 1.694, "highest_filled_state_shares": {"O": 0.96, "Si": 0.0, "Hf": 0.04, "Po": 0.0, "Ra": 0.0}, "lowest_empty_state_shares": {"O": 0.5, "Si": 0.02, "Hf": 0.01, "Po": 0.46, "Ra": 0.0}, "threshold_shift_V": -2.229, "largest_force_left_eV_per_angstrom": 0.385, "dopants": {"Po": {"effective_coordination_number": 4.01, "oxygen_bond_angstrom": 2.113, "share_of_its_oxygens_on_Si": 0.36, "share_of_its_oxygens_on_Hf": 0.55}, "Ra": {"effective_coordination_number": 5.37, "oxygen_bond_angstrom": 2.771, "share_of_its_oxygens_on_Si": 0.25, "share_of_its_oxygens_on_Hf": 0.83}}, "Si_O_Si_bridges": 43, "oxygens_on_one_Si": 10, "O_O_bonds": 0}, "structure_from_the_learned_potentials": {"cell_angstrom": [10.5, 10.5, 30.0], "elements": "O O Si O Si O Si O O O O Si O Si O O Si O O O O O O Si O O O O Si O O O Si Si Si O O Si O O Si O Si O O Si Si O O Si O Si Si O Si Si O O O O O O O O O O O Si O O Si Si Hf O O Hf O Hf Hf O O O O O O Hf O Hf O O O O O Hf Hf O Hf Hf O O Hf Hf O O Hf Hf Hf O O Hf O Hf O O O O O O Hf Hf O O O Hf O Hf O O O O O O O O O O O O Hf O O O Hf Hf O O O Po O Po Po O O O Po O Po Ra O O Ra O O Po O O", "tags": "1110001100010010101011111100111101111010010011000101000010111001101101012222221122122222112122221221112112112121112222121212112111211111211211211111111111111111111111", "positions_angstrom": [[5.429, 2.54, 9.248], [3.254, 5.844, 9.655], [2.304, 7.723, 11.301], [10.055, 2.446, 9.093], [4.059, 4.326, 6.143], [10.076, 6.903, 7.935], [4.614, 6.449, 10.249], [8.486, 0.336, 13.122], [9.13, 8.247, 6.056], [6.52, 6.773, 7.898], [8.006, 0.011, 5.988], [3.519, 0.119, 11.694], [5.602, 4.932, 6.077], [1.937, 6.441, 5.835], [1.449, 7.608, 9.889], [5.473, 0.71, 6.726], [8.363, 4.655, 11.543], [7.048, 4.171, 8.13], [7.823, 6.182, 11.608], [9.766, 10.467, 7.841], [8.916, 0.451, 10.362], [5.384, 7.792, 9.775], [4.065, 0.564, 10.255], [3.948, 1.872, 9.341], [5.579, 5.156, 10.172], [1.518, 6.94, 12.463], [3.003, 5.303, 5.297], [2.064, 6.485, 7.46], [9.39, 10.402, 11.802], [9.669, 4.7, 10.609], [3.097, 3.145, 9.862], [7.05, 8.371, 12.674], [3.913, 1.186, 6.57], [8.129, 7.78, 11.596], [6.347, 3.834, 9.566], [4.804, 10.478, 12.655], [10.004, 7.641, 15.98], [9.46, 9.825, 6.351], [7.391, 3.579, 10.792], [7.665, 1.368, 8.183], [1.809, 9.397, 6.093], [7.991, 8.055, 9.995], [6.841, 5.403, 7.075], [6.835, 9.361, 8.102], [0.321, 0.533, 18.221], [0.179, 3.603, 10.016], [6.793, 7.977, 8.957], [0.389, 10.054, 5.567], [3.007, 0.001, 5.86], [4.779, 10.068, 14.213], [3.948, 2.685, 5.851], [2.74, 4.484, 9.002], [1.074, 7.456, 8.296], [0.328, 6.162, 5.53], [9.141, 1.09, 8.857], [9.542, 6.713, 6.408], [4.293, 8.518, 14.277], [3.537, 4.511, 7.624], [3.888, 0.416, 15.233], [7.259, 6.076, 14.675], [1.135, 4.457, 9.031], [3.166, 1.264, 8.015], [1.465, 8.93, 7.655], [0.847, 2.942, 11.328], [2.574, 9.306, 11.593], [2.218, 7.992, 5.331], [0.345, 0.47, 12.157], [8.739, 5.486, 14.25], [8.254, 5.712, 6.295], [2.708, 1.375, 12.29], [6.946, 0.243, 7.232], [1.174, 1.822, 12.454], [9.822, 8.723, 24.265], [2.818, 2.226, 22.697], [8.067, 4.63, 24.692], [8.071, 0.816, 23.177], [9.816, 2.228, 22.694], [4.569, 0.816, 23.18], [9.867, 5.997, 17.37], [6.676, 3.63, 20.31], [2.818, 7.474, 22.68], [1.07, 9.868, 24.697], [1.0, 4.884, 17.342], [8.073, 9.872, 24.698], [9.82, 4.946, 22.878], [6.321, 8.724, 24.269], [6.319, 10.2, 22.888], [1.072, 6.061, 23.16], [4.549, 6.019, 21.066], [8.058, 6.63, 20.989], [4.567, 9.871, 24.703], [9.271, 9.403, 19.388], [9.825, 7.474, 22.678], [2.82, 3.479, 24.278], [6.319, 3.482, 24.273], [8.068, 2.186, 24.649], [2.907, 10.155, 20.404], [9.818, 3.48, 24.276], [9.821, 10.2, 22.882], [6.679, 9.258, 20.04], [2.762, 6.991, 20.3], [7.397, 9.564, 18.262], [4.571, 2.184, 24.654], [1.045, 6.266, 21.092], [6.107, 7.543, 20.669], [1.07, 0.815, 23.176], [9.935, 0.845, 20.063], [6.078, 6.181, 19.141], [1.07, 7.425, 24.636], [10.013, 7.391, 20.403], [1.07, 4.624, 24.694], [2.915, 5.466, 17.155], [4.53, 6.362, 15.711], [1.528, 8.662, 20.376], [6.32, 4.947, 22.872], [8.073, 7.432, 24.631], [6.315, 2.226, 22.693], [2.822, 4.944, 22.88], [8.456, 4.226, 19.607], [8.071, 6.064, 23.158], [6.304, 10.306, 14.846], [4.571, 4.628, 24.694], [4.169, 8.488, 20.479], [2.82, 8.722, 24.268], [1.194, 0.76, 20.987], [6.21, 1.58, 20.35], [1.066, 2.181, 24.65], [1.905, 6.368, 15.132], [9.459, 8.755, 11.864], [3.259, 10.378, 18.418], [6.322, 7.477, 22.679], [0.329, 7.525, 18.434], [8.232, 7.491, 17.828], [4.667, 2.532, 19.262], [9.797, 5.625, 19.436], [3.049, 7.35, 18.061], [4.574, 7.431, 24.631], [2.935, 5.172, 19.22], [4.811, 4.464, 19.567], [2.82, 10.199, 22.884], [2.782, 3.872, 15.674], [4.577, 0.66, 21.086], [4.57, 6.063, 23.159], [10.378, 9.211, 17.485], [8.679, 10.052, 16.533], [4.786, 4.631, 17.552], [6.804, 0.967, 18.46], [8.019, 9.322, 14.457], [1.518, 9.27, 16.239], [3.488, 9.039, 16.907], [0.731, 7.838, 14.3], [9.601, 6.704, 13.548], [9.544, 4.922, 15.508], [8.089, 0.979, 21.011], [5.176, 6.605, 13.821], [5.939, 8.514, 17.285], [2.151, 4.566, 13.9], [0.113, 2.469, 16.462], [0.993, 2.487, 13.898], [3.863, 7.098, 11.561], [5.207, 2.22, 16.66], [9.554, 2.663, 19.318], [4.101, 4.824, 13.365], [6.535, 6.45, 17.154], [8.599, 4.288, 13.108], [8.123, 4.67, 17.718]]}, "structure_after_r2SCAN": {"cell_angstrom": [10.5, 10.5, 30.0], "elements": "O O Si O Si O Si O O O O Si O Si O O Si O O O O O O Si O O O O Si O O O Si Si Si O O Si O O Si O Si O O Si Si O O Si O Si Si O Si Si O O O O O O O O O O O Si O O Si Si Hf O O Hf O Hf Hf O O O O O O Hf O Hf O O O O O Hf Hf O Hf Hf O O Hf Hf O O Hf Hf Hf O O Hf O Hf O O O O O O Hf Hf O O O Hf O Hf O O O O O O O O O O O O Hf O O O Hf Hf O O O Po O Po Po O O O Po O Po Ra O O Ra O O Po O O", "tags": "1110001100010010101011111100111101111010010011000101000010111001101101012222221122122222112122221221112112112121112222121212112111211111211211211111111111111111111111", "positions_angstrom": [[5.413, 2.518, 9.214], [3.243, 5.864, 9.608], [2.236, 7.674, 11.319], [10.055, 2.446, 9.093], [4.059, 4.326, 6.143], [10.076, 6.903, 7.935], [4.588, 6.453, 10.238], [8.33, 0.207, 13.146], [9.13, 8.247, 6.056], [6.52, 6.773, 7.898], [8.006, 0.011, 5.988], [3.452, 0.047, 11.724], [5.602, 4.932, 6.077], [1.937, 6.441, 5.835], [1.405, 7.56, 9.885], [5.473, 0.71, 6.726], [8.311, 4.607, 11.535], [7.048, 4.171, 8.13], [7.789, 6.125, 11.468], [9.766, 10.467, 7.841], [8.904, 0.458, 10.37], [5.38, 7.783, 9.77], [4.014, 0.598, 10.322], [3.929, 1.868, 9.359], [5.536, 5.133, 10.168], [1.447, 6.944, 12.492], [3.003, 5.303, 5.297], [2.064, 6.485, 7.46], [9.283, 10.358, 11.835], [9.698, 4.602, 10.728], [3.106, 3.158, 9.864], [6.977, 8.221, 12.668], [3.913, 1.186, 6.57], [8.088, 7.717, 11.598], [6.314, 3.822, 9.549], [4.716, 10.233, 12.663], [9.792, 7.613, 15.931], [9.46, 9.825, 6.351], [7.365, 3.533, 10.751], [7.665, 1.368, 8.183], [1.809, 9.397, 6.093], [7.98, 8.062, 9.992], [6.841, 5.403, 7.075], [6.835, 9.361, 8.102], [0.142, 0.482, 18.28], [0.203, 3.548, 10.061], [6.793, 7.977, 8.957], [0.389, 10.054, 5.567], [3.007, 0.001, 5.86], [4.611, 9.692, 14.185], [3.948, 2.685, 5.851], [2.733, 4.486, 9.003], [1.074, 7.456, 8.296], [0.328, 6.162, 5.53], [9.141, 1.09, 8.857], [9.542, 6.713, 6.408], [4.146, 8.128, 14.171], [3.537, 4.511, 7.624], [3.625, -0.072, 15.178], [7.135, 6.061, 14.747], [1.129, 4.442, 9.075], [3.166, 1.264, 8.015], [1.465, 8.93, 7.655], [0.894, 2.815, 11.316], [2.484, 9.271, 11.524], [2.218, 7.992, 5.331], [0.237, 0.402, 12.239], [8.597, 5.495, 14.244], [8.254, 5.712, 6.295], [2.644, 1.254, 12.416], [6.946, 0.243, 7.232], [1.109, 1.724, 12.507], [9.629, 8.042, 24.317], [2.625, 1.545, 22.748], [7.874, 3.949, 24.744], [7.878, 0.135, 23.228], [9.623, 1.547, 22.745], [4.376, 0.135, 23.232], [9.725, 5.925, 17.331], [6.455, 3.154, 20.263], [2.625, 6.792, 22.732], [0.877, 9.187, 24.749], [0.809, 4.724, 17.344], [7.88, 9.191, 24.749], [9.627, 4.265, 22.929], [6.128, 8.044, 24.321], [6.126, 9.519, 22.939], [0.878, 5.38, 23.212], [4.377, 5.4, 21.111], [7.835, 5.764, 21.07], [4.374, 9.19, 24.754], [9.069, 9.302, 19.29], [9.632, 6.793, 22.729], [2.627, 2.798, 24.33], [6.126, 2.801, 24.325], [7.875, 1.505, 24.701], [2.721, 9.634, 20.511], [9.625, 2.799, 24.327], [9.628, 9.519, 22.933], [6.725, 8.527, 20.122], [2.618, 6.41, 20.463], [7.18, 9.154, 18.349], [4.378, 1.503, 24.705], [0.852, 5.655, 21.114], [5.903, 6.94, 20.736], [0.877, 0.134, 23.227], [9.701, 0.692, 20.161], [6.051, 5.62, 19.168], [0.877, 6.744, 24.687], [10.017, 6.99, 20.5], [0.877, 3.943, 24.745], [2.75, 5.099, 17.205], [4.35, 5.984, 15.696], [1.356, 8.066, 20.537], [6.127, 4.266, 22.924], [7.88, 6.75, 24.683], [6.122, 1.546, 22.744], [2.629, 4.263, 22.931], [8.1, 4.192, 19.659], [7.878, 5.384, 23.21], [6.101, 9.907, 14.888], [4.378, 3.947, 24.745], [4.019, 7.915, 20.548], [2.626, 8.041, 24.319], [0.972, 0.171, 21.017], [5.991, 1.163, 20.493], [0.872, 1.5, 24.702], [1.721, 6.322, 15.191], [9.394, 8.719, 11.862], [3.083, 9.87, 18.522], [6.129, 6.796, 22.731], [0.105, 7.44, 18.427], [7.971, 7.194, 17.678], [4.307, 2.058, 19.49], [9.618, 5.458, 19.325], [2.892, 6.937, 18.095], [4.38, 6.75, 24.683], [2.741, 4.724, 19.241], [4.611, 3.954, 19.572], [2.627, 9.518, 22.936], [2.535, 3.676, 15.63], [4.412, 0.049, 21.138], [4.377, 5.382, 23.21], [10.208, 9.175, 17.512], [8.458, 9.885, 16.53], [4.592, 4.146, 17.565], [6.412, 0.458, 18.602], [7.89, 9.134, 14.459], [1.384, 9.049, 16.274], [3.344, 8.595, 16.981], [0.63, 7.801, 14.378], [9.44, 6.704, 13.511], [9.478, 4.888, 15.425], [7.858, 0.464, 21.058], [4.915, 6.244, 13.816], [5.61, 8.113, 17.42], [1.745, 4.461, 14.013], [-0.457, 2.424, 16.629], [0.818, 2.435, 13.907], [3.818, 7.07, 11.545], [4.676, 1.605, 16.882], [9.208, 2.551, 19.559], [3.597, 4.71, 13.222], [6.36, 6.027, 17.151], [8.392, 4.282, 13.118], [7.994, 4.477, 17.629]]}, "run_times": ["melt and quench of 2 cells with the learned potential PET-MAD, 64 runs (166 atoms): 2,063 to 6,003 s each on 4 vCPUs (AMD EPYC, Intel Xeon).", "r²SCAN relaxation, 128 runs (166 atoms): 557 to 3,109 s each on 16 vCPUs (AMD EPYC, Intel Xeon).", "HSE06 single point, 4 runs (166 atoms): 847 to 1,569 s each on 16 vCPUs (AMD EPYC, Intel Xeon)."]}